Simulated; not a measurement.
{"material": "K(110) on TiSi(001) (FeB structure)", "family": "metal films on silicides and a germanide", "design": {"metal": "K(110)", "substrate": "TiSi(001)"}, "interface": "K(110) on TiSi(001) (FeB structure)", "metal_structure": "bcc", "model": "A clean film on a clean face, at 0 K. It is strained to a common cell with at least six of its atoms to a layer, and never to a smaller one or a multiple of that, even where the two lattices match, so it usually meets the face at many different sites. The work of adhesion is the work to part them, or twice the metal's surface energy if that is less. The contact angle follows from it by the Young–Dupré equation.", "method": "r²SCAN+rVV10 with PAW at 450 eV, in the DFT code. The learned potential PET-MAD searched for the face's reconstruction and the film's placing, and DFT relaxed the lowest that it found, with the ceramic's lower half held and the film's outer layers rigid. There is no dipole correction. Each material's crystal and surface energy, and an insulator's band edges, were calculated once beforehand, and aren't among this design's timed runs.", "check_against_measurements": {"summary": "No measurement of wetting was found for these crystals, so the values are unchecked. On insulating oxides and halides, the same method's changes were 0.73 J/m² off, against 0.84 for predicting none.", "properties": {}}, "caution": "Some of these results are doubtful; see the notes after them.", "work_of_adhesion_J_per_m2": 0.26, "work_to_part_J_per_m2": 0.84, "work_to_part_before_sides_relax_J_per_m2": 0.92, "work_to_part_by_PET_MAD_J_per_m2": 0.64, "contact_angle_degrees": 0, "metal_surface_energy_J_per_m2": 0.13, "ceramic_surface_energy_mean_of_both_faces_J_per_m2": 2.23, "first_layer_above_highest_ceramic_atom_angstrom": 2.53, "first_layer_to_nearest_ceramic_atom": {"K–Ti": {"least_angstrom": 3.28, "mean_angstrom": 3.52}, "K–Si": {"least_angstrom": 3.22, "mean_angstrom": 3.42}}, "in_the_top_angstrom_of_a_cell_of_the_bare_face": "2 Si and 1 Ti", "area_angstrom2": 141.3, "film_principal_strains": [0.0295, -0.0137], "angle_as_laid_between_film_shortest_in_plane_bond_and_face_shortest_repeat_degrees": 24.1, "k_mesh": [4, 2, 1], "crystals": ["TiSi is indexed in Pnma, with a = 6.490 Å, b = 3.627 Å, c = 4.982 Å, as DFT relaxed it. It started from the Materials Project's entry mp-7092, which PET-MAD relaxed first."], "structure_relaxed_by_PET_MAD": {"cell_angstrom": [[-6.49, 3.627, 0.0], [-6.49, -18.137, 0.0], [0.0, 0.0, 33.579]], "elements": ["Ti", "Ti", "Ti", "Ti", "Ti", "Ti", "Si", "Si", "Si", "Si", "Si", "Si", "Si", "Si", "Si", "Si", "Si", "Si", "Ti", "Ti", "Ti", "Ti", "Ti", "Ti", "Ti", "Ti", "Ti", "Ti", "Ti", "Ti", "Si", "Si", "Si", "Si", "Si", "Si", "Si", "Si", "Si", "Si", "Si", "Si", "Ti", "Ti", "Ti", "Ti", "Ti", "Ti", "Ti", "Ti", "Ti", "Ti", "Ti", "Ti", "Si", "Si", "Si", "Si", "Si", "Si", "Si", "Si", "Si", "Si", "Si", "Si", "Ti", "Ti", "Ti", "Ti", "Ti", "Ti", "Ti", "Ti", "Ti", "Ti", "Ti", "Ti", "Si", "Si", "Si", "Si", "Si", "Si", "Si", "Si", "Si", "Si", "Si", "Si", "Ti", "Ti", "Ti", "Ti", "Ti", "Ti", "K", "K", "K", "K", "K", "K", "K", "K", "K", "K", "K", "K", "K", "K", "K", "K", "K", "K", "K", "K", "K", "K", "K", "K", "K", "K", "K", "K"], "positions_angstrom": [[-11.623, -13.601, 5.613], [-5.133, -13.601, 5.613], [-5.133, -9.974, 5.613], [-5.133, -6.347, 5.613], [-5.133, 0.908, 5.613], [-5.133, -2.719, 5.613], [-9.939, -11.788, 5.5], [-9.939, -8.161, 5.5], [-3.449, -8.161, 5.5], [-3.449, -4.533, 5.5], [-9.939, -15.415, 5.5], [-3.449, -0.906, 5.5], [-6.763, -11.788, 6.439], [-6.763, -8.161, 6.439], [-6.763, -4.533, 6.439], [-6.763, -0.906, 6.439], [-6.763, -15.416, 6.439], [-6.763, 2.721, 6.439], [-8.629, -13.602, 6.701], [-8.629, -9.974, 6.701], [-8.629, -6.347, 6.701], [-8.629, -2.72, 6.701], [-2.139, 0.908, 6.701], [-2.139, -2.72, 6.701], [-10.895, -11.789, 7.97], [-4.405, -11.789, 7.97], [-4.405, -8.161, 7.97], [-4.405, -4.534, 7.97], [-10.895, -15.416, 7.97], [-4.405, -0.906, 7.97], [-6.224, -17.23, 8.013], [-6.224, -13.602, 8.013], [-6.224, -9.975, 8.013], [-6.224, -6.348, 8.013], [-6.224, 0.907, 8.013], [-6.224, -2.72, 8.013], [-9.45, -13.603, 9.078], [-9.45, -9.975, 9.078], [-9.45, -6.348, 9.078], [-2.959, -6.348, 9.078], [-2.959, 0.907, 9.078], [-2.959, -2.72, 9.078], [-7.632, -11.789, 9.159], [-7.632, -8.162, 9.159], [-7.632, -4.534, 9.159], [-7.632, -0.907, 9.159], [-7.632, -15.416, 9.159], [-1.141, -0.907, 9.159], [-11.835, -13.6, 10.466], [-5.334, -13.602, 10.461], [-5.334, -9.971, 10.467], [-5.339, -6.35, 10.468], [-5.335, 0.903, 10.466], [-5.335, -2.721, 10.464], [-10.016, -11.789, 10.525], [-10.009, -8.16, 10.515], [-3.519, -8.16, 10.517], [-3.524, -4.536, 10.524], [-10.019, -15.413, 10.528], [-3.521, -0.908, 10.515], [-6.753, -11.784, 11.584], [-6.764, -8.162, 11.593], [-6.76, -4.528, 11.585], [-6.759, -0.916, 11.592], [-6.766, -15.403, 11.59], [-6.762, 2.715, 11.588], [-8.583, -13.597, 11.674], [-8.572, -9.976, 11.653], [-8.588, -6.344, 11.674], [-8.587, -2.723, 11.679], [-2.084, 0.906, 11.635], [-2.085, -2.725, 11.658], [-10.871, -11.8, 12.928], [-4.354, -11.784, 12.902], [-4.363, -8.153, 12.904], [-4.376, -4.548, 12.926], [-10.858, -15.417, 12.942], [-4.353, -0.891, 12.905], [-6.215, -17.23, 13.129], [-6.157, -13.593, 13.163], [-6.168, -9.969, 13.191], [-6.192, -6.355, 13.168], [-6.179, 0.9, 13.159], [-6.161, -2.715, 13.194], [-9.56, -13.593, 14.183], [-9.527, -10.004, 14.129], [-9.556, -6.342, 14.192], [-3.054, -6.339, 14.193], [-2.982, 0.925, 14.124], [-3.075, -2.713, 14.136], [-7.802, -11.802, 13.948], [-7.851, -8.167, 13.963], [-7.841, -4.539, 13.924], [-7.826, -0.908, 13.968], [-7.814, -15.363, 13.979], [-1.339, -0.948, 13.967], [-11.467, -18.27, 16.44], [-16.074, -18.569, 17.097], [-13.946, -22.314, 17.162], [-18.193, -22.546, 16.375], [-17.816, -26.64, 16.411], [-21.929, -26.483, 17.137], [-12.5, -13.73, 16.53], [-9.73, -15.366, 20.295], [-14.367, -15.82, 20.42], [-12.544, -19.956, 20.654], [-17.239, -20.59, 20.745], [-15.353, -24.774, 20.422], [-19.864, -25.026, 20.637], [-18.233, -29.219, 20.596], [-11.167, -17.604, 24.33], [-15.803, -18.122, 24.33], [-13.948, -22.268, 24.33], [-18.584, -22.786, 24.33], [-16.73, -26.932, 24.33], [-21.366, -27.45, 24.33], [-13.021, -13.458, 24.33], [-9.776, -15.272, 28.079], [-14.412, -15.79, 28.079], [-12.558, -19.936, 28.079], [-17.194, -20.454, 28.079], [-15.339, -24.6, 28.079], [-19.975, -25.118, 28.079], [-18.121, -29.263, 28.079]]}, "structure_relaxed_by_DFT": {"cell_angstrom": [[-6.49, 3.627, 0.0], [-6.49, -18.137, 0.0], [0.0, 0.0, 33.579]], "elements": ["Ti", "Ti", "Ti", "Ti", "Ti", "Ti", "Si", "Si", "Si", "Si", "Si", "Si", "Si", "Si", "Si", "Si", "Si", "Si", "Ti", "Ti", "Ti", "Ti", "Ti", "Ti", "Ti", "Ti", "Ti", "Ti", "Ti", "Ti", "Si", "Si", "Si", "Si", "Si", "Si", "Si", "Si", "Si", "Si", "Si", "Si", "Ti", "Ti", "Ti", "Ti", "Ti", "Ti", "Ti", "Ti", "Ti", "Ti", "Ti", "Ti", "Si", "Si", "Si", "Si", "Si", "Si", "Si", "Si", "Si", "Si", "Si", "Si", "Ti", "Ti", "Ti", "Ti", "Ti", "Ti", "Ti", "Ti", "Ti", "Ti", "Ti", "Ti", "Si", "Si", "Si", "Si", "Si", "Si", "Si", "Si", "Si", "Si", "Si", "Si", "Ti", "Ti", "Ti", "Ti", "Ti", "Ti", "K", "K", "K", "K", "K", "K", "K", "K", "K", "K", "K", "K", "K", "K", "K", "K", "K", "K", "K", "K", "K", "K", "K", "K", "K", "K", "K", "K"], "positions_angstrom": [[-11.623, -13.601, 5.613], [-5.133, -13.601, 5.613], [-5.133, -9.974, 5.613], [-5.133, -6.347, 5.613], [-5.133, 0.908, 5.613], [-5.133, -2.719, 5.613], [-9.939, -11.788, 5.5], [-9.939, -8.161, 5.5], [-3.449, -8.161, 5.5], [-3.449, -4.533, 5.5], [-9.939, -15.415, 5.5], [-3.449, -0.906, 5.5], [-6.763, -11.788, 6.439], [-6.763, -8.161, 6.439], [-6.763, -4.533, 6.439], [-6.763, -0.906, 6.439], [-6.763, -15.416, 6.439], [-6.763, 2.721, 6.439], [-8.629, -13.602, 6.701], [-8.629, -9.974, 6.701], [-8.629, -6.347, 6.701], [-8.629, -2.72, 6.701], [-2.139, 0.908, 6.701], [-2.139, -2.72, 6.701], [-10.895, -11.789, 7.97], [-4.405, -11.789, 7.97], [-4.405, -8.161, 7.97], [-4.405, -4.534, 7.97], [-10.895, -15.416, 7.97], [-4.405, -0.906, 7.97], [-6.224, -17.23, 8.013], [-6.224, -13.602, 8.013], [-6.224, -9.975, 8.013], [-6.224, -6.348, 8.013], [-6.224, 0.907, 8.013], [-6.224, -2.72, 8.013], [-9.45, -13.603, 9.078], [-9.45, -9.975, 9.078], [-9.45, -6.348, 9.078], [-2.959, -6.348, 9.078], [-2.959, 0.907, 9.078], [-2.959, -2.72, 9.078], [-7.632, -11.789, 9.159], [-7.632, -8.162, 9.159], [-7.632, -4.534, 9.159], [-7.632, -0.907, 9.159], [-7.632, -15.416, 9.159], [-1.141, -0.907, 9.159], [-11.844, -13.6, 10.484], [-5.345, -13.603, 10.48], [-5.344, -9.969, 10.485], [-5.348, -6.35, 10.484], [-5.346, 0.906, 10.483], [-5.345, -2.72, 10.483], [-10.017, -11.789, 10.518], [-10.011, -8.161, 10.508], [-3.519, -8.16, 10.507], [-3.526, -4.536, 10.518], [-10.019, -15.412, 10.52], [-3.522, -0.907, 10.506], [-6.762, -11.786, 11.589], [-6.774, -8.16, 11.598], [-6.767, -4.53, 11.59], [-6.768, -0.911, 11.599], [-6.776, -15.404, 11.599], [-6.773, 2.716, 11.593], [-8.591, -13.597, 11.672], [-8.581, -9.976, 11.654], [-8.595, -6.344, 11.669], [-8.592, -2.721, 11.674], [-2.093, 0.91, 11.637], [-2.096, -2.722, 11.655], [-10.874, -11.803, 12.894], [-4.366, -11.781, 12.867], [-4.369, -8.151, 12.863], [-4.384, -4.548, 12.894], [-10.866, -15.407, 12.901], [-4.367, -0.885, 12.866], [-6.249, -17.229, 13.166], [-6.191, -13.591, 13.217], [-6.201, -9.963, 13.231], [-6.225, -6.356, 13.214], [-6.216, 0.91, 13.208], [-6.195, -2.713, 13.243], [-9.582, -13.597, 14.158], [-9.579, -9.994, 14.102], [-9.601, -6.339, 14.16], [-3.096, -6.342, 14.168], [-3.04, 0.933, 14.095], [-3.115, -2.709, 14.102], [-7.862, -11.786, 13.937], [-7.902, -8.163, 13.971], [-7.888, -4.534, 13.919], [-7.88, -0.905, 13.966], [-7.852, -15.377, 13.996], [-1.398, -0.928, 13.97], [-11.513, -18.31, 16.386], [-16.192, -18.587, 17.057], [-14.06, -22.34, 17.163], [-18.221, -22.531, 16.311], [-17.85, -26.617, 16.37], [-21.951, -26.375, 17.141], [-12.246, -13.843, 16.428], [-9.723, -15.356, 20.292], [-14.351, -15.825, 20.367], [-12.54, -19.962, 20.673], [-17.254, -20.62, 20.746], [-15.392, -24.821, 20.42], [-19.877, -25.046, 20.681], [-18.236, -29.251, 20.616], [-11.171, -17.612, 24.348], [-15.807, -18.131, 24.348], [-13.952, -22.276, 24.348], [-18.588, -22.794, 24.348], [-16.734, -26.94, 24.348], [-21.37, -27.458, 24.348], [-13.025, -13.467, 24.348], [-9.78, -15.28, 28.097], [-14.416, -15.799, 28.097], [-12.562, -19.944, 28.097], [-17.198, -20.462, 28.097], [-15.343, -24.608, 28.097], [-19.979, -25.126, 28.097], [-18.125, -29.272, 28.097]]}, "work_of_adhesion_is_capped": "The calculated work to part is larger than the metal's own work of cohesion, so the work of adhesion is the latter. The work to part is the interface's, and a margin of under about 0.1 J/m² doesn't settle which would break first.", "notes_on_the_results": {"warnings": ["The first layer's atoms have moved sideways against one another by 0.8 Å in rms, so that layer has turned or rearranged under the rest of the film, and the results are for that structure. In PET-MAD this placing takes 0.64 J/m² to part, against a median of 0.64 for all 16."]}, "run_times": ["search of a film's placings with PET-MAD (124 atoms): 55 s on 16 vCPUs (Intel Xeon).", "r²SCAN+rVV10 relaxation of a slab, 5 runs (28 to 124 atoms): 17 to 872 s each on 16 vCPUs (AMD EPYC, Intel Xeon)."]}